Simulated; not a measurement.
{"formula": "Mo2CrSi", "space_group": "P4_2/mmc", "property": "altermagnetism and spin splitting", "method": {"name": "r²SCAN", "program": "dft", "known_error": "Its classing of a given order agreed with a second analysis for all 137 antiferromagnets in our tests, so it is as sure as the calculated order and structure."}, "notes": ["The remaining notes are on the crystal's structure and ground state.", "r²SCAN puts the magnetic metals Cr, Fe and Co too low in energy beside many of their compounds, so one that has been made can seem unstable, most of all where that element is among its competing phases.", "r²SCAN can give a metal moments that are too large, or that the real one lacks, and can choose the wrong order."], "structure": {"cell": {"a": 4.858, "c": 4.728}, "sites": [["Mo", "4j", 0.253, 0, 0], ["Cr", "2f", 0.5, 0.5, 0.25], ["Si", "2c", 0, 0.5, 0]], "relaxed_in": "r²SCAN", "starting_structure": "a calculated one from the Open Quantum Materials Database"}, "values": {"is_altermagnet": false, "largest_spin_moment_within_a_sphere_μB": 2.15}, "ground_state": {"method": "r²SCAN", "program": "dft", "energy_above_hull_meV_per_atom": 63, "magnetic_order": "antiferromagnetic"}, "notes_on_the_results": {"notes": ["In the calculated order, spins are opposed in all of the Cr–Cr pairs at 2.36 Å. The real crystal's pattern can be another.", "It isn't an altermagnet, since an inversion takes one spin's atoms to the other's, which makes the two spins' bands the same at every k-point. None of the orders that were searched is one."]}}